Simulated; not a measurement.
{"formula": "MgAgAu4Al2", "space_group": "R-3m", "property": "Bader charges", "method": {"name": "r²SCAN, with Bader's analysis of the density", "program": "our DFT code", "known_error": "In our tests on over 100 crystals, our DFT code's and VASP's mean charges of an element differed by 0.01 e in the median, and by about 0.3 e at most, in perchlorates, where our DFT code's match a calculation with all the electrons."}, "notes": ["Sites are numbered by element in the order of the structure's list, and are given only where an element's atoms differ by 0.05 e or more.", "A Bader charge is not an oxidation state: in a salt it's usually smaller, and in an alloy it also counts how the atoms share the space.", "Our own script averages the atoms' charges, and gives any maximum of the density on a bond between two like atoms of a non-metal or metalloid to those atoms.", "Electrons between the atoms, as in an electride, count as an atom's unless the density has a maximum there.", "The values leave out spin–orbit coupling."], "structure": {"cell": {"a": 4.543, "c": 22.362}, "sites": [["Mg", "3a", 0, 0, 0], ["Ag", "3b", 0, 0, 0.5], ["Au", "6c", 0, 0, 0.121], ["Au", "6c", 0, 0, 0.3712], ["Al", "6c", 0, 0, 0.248]], "relaxed_in": "r²SCAN", "starting_structure": "a calculated one from the Alexandria database"}, "values": {"mean_charges_e": {"Mg": 1.64, "Ag": 0.15, "Au": -1.28, "Al": 1.66}, "charges_of_unlike_sites_e": {"Au1": -1.23, "Au2": -1.33}, "mean_basin_volumes_Å3": {"Mg": 5.2, "Ag": 15.5, "Au": 24.0, "Al": 8.3}}, "ground_state": {"method": "r²SCAN", "program": "our DFT code", "energy_above_hull_meV_per_atom": 49, "magnetic_order": "none"}, "run_times": {"this_property": ["Our DFT code, r²SCAN single point with Bader charges (8 atoms, 864 k-points): 23 s on 4 vCPUs (AMD EPYC)."]}}